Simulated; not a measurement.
{"material": "amorphous Mg₀.₉Zn₀.₁O₁ on 4H-SiC", "family": "amorphous insulators on GaN and silicon carbide", "design": {"channel": "4H-SiC", "host": "Mg", "guest": "Zn", "share": 0.1, "nitrogen": 0}, "what": "one cell of amorphous Mg₀.₉Zn₀.₁O₁", "formula": "Mg60Zn7O67", "method": "Quenched from the melt with the learned potential PET-MAD, which also gave the vibrations, and relaxed with its cell in r²SCAN (our DFT code). The gap with vibrations is from one snapshot, so its difference from the gap at rest is noisy. A gap is at Γ. It passes over one filled level for every 20 anions, and up to as many empty ones that are spread over fewer than ten atoms. The optical permittivity is from r²SCAN in VASP.", "check_against_measurements": {"summary": "Barriers for holes were compared with 18 photoemission values from three groups, mostly of simple oxides on GaN. A change of insulator within one group's values was 0.63 eV off, against 1.03 eV for predicting no change, but among the metal oxides alone it was hardly better than predicting no change. Barriers for electrons failed the same check (1.6 eV off, no better than no change), and oxynitrides, the interface's own dipole and the other properties are unchecked.", "properties": {"barrier for holes": {"bar": "missed, with an error in a change of 0.63 eV, where 0.5 was allowed and predicting no change gives 1.03", "least_change_taken_as_resolved": "0.65 eV"}}, "failed": {"barrier for electrons": "an error in a change of 1.63 eV, against a bar of 0.50 and 1.60 for predicting no change"}}, "known_limit": "Against 12 measured cases on GaN and SiC, ten of this method's conduction edges were within about 0.8 eV, as often high as low. MgO's was about 3 eV too low, and that of an oxide of Al and Ti 1.5 eV too high. So a change in the barrier for electrons between insulators was no better than predicting none.", "caveats": ["By our own rule, a cell is partly crystallised if its cations' strongest Bragg peak is over half a perfect crystal's. Glassy ones have 0.15 to 0.4 of it, and some lie between.", "The hybrid's gaps of these glasses can miss those of real films by about 2 eV either way. Silica's is 9.9 eV against a measured 8.9 (Afanas'ev and Stesmans, 2000), and MgO's barriers on GaN are 2.3 eV for holes and 0.1 for electrons, against a measured 1.2 and 2.8 (Supardan and colleagues, 2019)."], "quench_ps": 14.7, "partly_crystallised": true, "density_g_cm3": 3.638, "optical_permittivity_zz": 3.078, "gap_ev": {"r2scan": 2.641, "hse06": 3.644, "dielectric_dependent_pbe0": 5.047, "dielectric_dependent_pbe0_with_vibrations": 4.938}, "cations": {"Mg": {"anions_around": 5.65, "median_bond_angstrom": 2.094}, "Zn": {"anions_around": 5.571, "median_bond_angstrom": 2.1}}, "largest_force_left_ev_angstrom": 0.049, "structure_from_learned_potential": {"lattice_angstrom": [[11.355, 0.0, 0.0], [0.0, 11.355, 0.0], [0.0, 0.0, 11.355]], "sites_fractional": [["Mg", 0.855, 0.2324, 0.7998], ["Mg", 0.2212, 0.5617, 0.8764], ["O", 0.9581, 0.8506, 0.8882], ["O", 0.713, 0.6409, 0.5046], ["O", 0.3471, 0.2012, 0.9894], ["O", 0.9681, 0.5183, 0.5483], ["Mg", 0.9697, 0.6763, 0.8303], ["Mg", 0.4111, 0.2665, 0.8457], ["Mg", 0.2305, 0.2524, 0.5517], ["O", 0.8107, 0.3974, 0.8447], ["O", 0.5716, 0.1998, 0.482], ["Mg", 0.096, 0.1218, 0.8545], ["O", 0.3437, 0.3329, 0.4296], ["Mg", 0.1196, 0.575, 0.6397], ["Zn", 0.2823, 0.0399, 0.6978], ["O", 0.4726, 0.7618, 0.4689], ["Mg", 0.3665, 0.0319, 0.9483], ["O", 0.8226, 0.3033, 0.4087], ["Mg", 0.8612, 0.1315, 0.357], ["O", 0.6827, 0.3071, 0.1631], ["O", 0.4698, 0.3224, 0.6892], ["O", 0.0503, 0.966, 0.5639], ["O", 0.5746, 0.3053, 0.9183], ["Mg", 0.5256, 0.1458, 0.6441], ["O", 0.4514, 0.534, 0.566], ["Zn", 0.2912, 0.4883, 0.4792], ["O", 0.4707, 0.9829, 0.353], ["Mg", 0.241, 0.7111, 0.3415], ["Mg", 0.6596, 0.6994, 0.1108], ["O", 0.2561, 0.6651, 0.0064], ["O", 0.4349, 0.8638, 0.902], ["Mg", 0.637, 0.1369, 0.8864], ["Mg", 0.2955, 0.8063, 0.8128], ["O", 0.3423, 0.9639, 0.1064], ["O", 0.9357, 0.0716, 0.7696], ["Mg", 0.4853, 0.0306, 0.1835], ["Mg", 0.6206, 0.252, 0.3157], ["Mg", 0.0982, 0.9196, 0.9763], ["Mg", 0.3424, 0.5758, 0.1295], ["O", 0.3083, 0.0903, 0.522], ["Zn", 0.988, 0.8029, 0.2727], ["O", 0.0259, 0.0716, 0.0077], ["Mg", 0.8704, 0.4612, 0.6945], ["Mg", 0.1505, 0.0361, 0.4366], ["O", 0.5807, 0.9772, 0.5984], ["Mg", 0.6615, 0.5912, 0.6594], ["Mg", 0.7305, 0.783, 0.7923], ["Mg", 0.7277, 0.1343, 0.1158], ["O", 0.7013, 0.537, 0.0796], ["Mg", 0.5112, 0.801, 0.3001], ["O", 0.1567, 0.0767, 0.2704], ["Mg", 0.1085, 0.6893, 0.0954], ["Mg", 0.9798, 0.9018, 0.7168], ["Mg", 0.8462, 0.3526, 0.2369], ["O", 0.0799, 0.2204, 0.4584], ["Mg", 0.2242, 0.3131, 0.0155], ["O", 0.707, 0.8652, 0.3947], ["O", 0.6907, 0.1866, 0.72], ["O", 0.362, 0.7219, 0.2203], ["Mg", 0.769, 0.6977, 0.349], ["O", 0.2057, 0.9676, 0.8521], ["O", 0.4379, 0.0869, 0.7833], ["O", 0.9431, 0.2002, 0.2152], ["Mg", 0.9642, 0.4532, 0.9329], ["O", 0.1637, 0.1802, 0.7039], ["Mg", 0.9562, 0.2349, 0.0435], ["Mg", 0.5214, 0.9166, 0.759], ["Mg", 0.6314, 0.0246, 0.4312], ["Mg", 0.2343, 0.9337, 0.2283], ["O", 0.5662, 0.8526, 0.1433], ["O", 0.8192, 0.6301, 0.7388], ["Mg", 0.0069, 0.5913, 0.3905], ["Mg", 0.9974, 0.1325, 0.6122], ["O", 0.8622, 0.5213, 0.3081], ["Zn", 0.8623, 0.7959, 0.0253], ["O", 0.7995, 0.9689, 0.078], ["Zn", 0.5434, 0.5995, 0.4261], ["O", 0.2248, 0.8732, 0.4002], ["Mg", 0.3617, 0.4649, 0.7089], ["Mg", 0.6356, 0.8107, 0.5446], ["O", 0.8184, 0.8565, 0.6413], ["O", 0.7089, 0.7624, 0.9586], ["O", 0.2, 0.6304, 0.488], ["O", 0.9019, 0.3989, 0.0805], ["Mg", 0.7628, 0.9222, 0.2393], ["Mg", 0.8663, 0.5672, 0.1332], ["Mg", 0.7482, 0.0173, 0.6749], ["Mg", 0.4146, 0.1486, 0.3978], ["O", 0.2907, 0.4044, 0.8651], ["O", 0.6843, 0.9672, 0.8334], ["O", 0.0917, 0.8626, 0.137], ["Mg", 0.9724, 0.3502, 0.4989], ["Mg", 0.1547, 0.8158, 0.5574], ["Zn", 0.1426, 0.3494, 0.7699], ["O", 0.5729, 0.0853, 0.0399], ["Mg", 0.3815, 0.917, 0.4876], ["O", 0.8203, 0.0812, 0.5225], ["Mg", 0.4128, 0.7016, 0.6236], ["O", 0.0672, 0.2933, 0.919], ["O", 0.3175, 0.8622, 0.6457], ["Mg", 0.4018, 0.8106, 0.0664], ["Mg", 0.887, 0.6929, 0.589], ["O", 0.4607, 0.2044, 0.2414], ["O", 0.6073, 0.6492, 0.275], ["O", 0.5923, 0.4249, 0.374], ["O", 0.4389, 0.4397, 0.1453], ["Mg", 0.5985, 0.4798, 0.2044], ["O", 0.3009, 0.6348, 0.7448], ["Mg", 0.5141, 0.3695, 0.5221], ["O", 0.6965, 0.4229, 0.6165], ["Mg", 0.7297, 0.3821, 0.0043], ["Mg", 0.7544, 0.2448, 0.5621], ["O", 0.5786, 0.7416, 0.6998], ["O", 0.0482, 0.7383, 0.6771], ["Mg", 0.883, 0.9148, 0.4772], ["Mg", 0.8699, 0.0175, 0.9277], ["Zn", 0.7507, 0.4701, 0.4398], ["O", 0.1954, 0.3476, 0.1822], ["O", 0.9156, 0.2904, 0.6471], ["O", 0.9239, 0.9668, 0.3131], ["O", 0.0609, 0.5198, 0.8013], ["O", 0.2112, 0.4164, 0.6218], ["O", 0.8026, 0.1817, 0.9604], ["O", 0.9333, 0.746, 0.4302], ["O", 0.7031, 0.0917, 0.2842], ["Mg", 0.0116, 0.0322, 0.1786], ["Mg", 0.6358, 0.9173, 0.9978], ["O", 0.9745, 0.627, 0.0027], ["Mg", 0.6395, 0.3506, 0.7659], ["Mg", 0.1069, 0.2373, 0.278], ["Mg", 0.3509, 0.3394, 0.2529], ["O", 0.8305, 0.7458, 0.1898], ["Mg", 0.4991, 0.2604, 0.0742], ["O", 0.0991, 0.6514, 0.2592]]}, "structure_after_r2scan": {"lattice_angstrom": [[10.324, -0.403, -0.829], [-0.403, 11.516, -0.582], [-0.829, -0.582, 11.584]], "sites_fractional": [["Mg", 0.8748, 0.2426, 0.8238], ["Mg", 0.2474, 0.5639, 0.8721], ["O", 0.9554, 0.8555, 0.8899], ["O", 0.7011, 0.6402, 0.4952], ["O", 0.32, 0.1943, 0.9622], ["O", 0.9496, 0.5234, 0.5488], ["Mg", 0.9801, 0.6838, 0.8464], ["Mg", 0.3825, 0.2533, 0.8226], ["Mg", 0.2502, 0.2458, 0.5692], ["O", 0.8096, 0.4031, 0.8521], ["O", 0.5662, 0.1966, 0.4724], ["Mg", 0.1306, 0.1387, 0.883], ["O", 0.3105, 0.3169, 0.4139], ["Mg", 0.1228, 0.5804, 0.6485], ["Zn", 0.2581, 0.0295, 0.6861], ["O", 0.4429, 0.7394, 0.4459], ["Mg", 0.3765, 0.0281, 0.9341], ["O", 0.8186, 0.3063, 0.4151], ["Mg", 0.8802, 0.1397, 0.3728], ["O", 0.6793, 0.3052, 0.1654], ["O", 0.4418, 0.309, 0.6678], ["O", 0.0678, 0.9734, 0.5849], ["O", 0.5668, 0.2948, 0.9101], ["Mg", 0.5036, 0.1342, 0.6247], ["O", 0.4496, 0.5251, 0.569], ["Zn", 0.2682, 0.4713, 0.4742], ["O", 0.4446, 0.9702, 0.3338], ["Mg", 0.2507, 0.7065, 0.3569], ["Mg", 0.6617, 0.692, 0.0861], ["O", 0.284, 0.6609, 0.011], ["O", 0.4351, 0.8642, 0.8885], ["Mg", 0.628, 0.1332, 0.8763], ["Mg", 0.2672, 0.8042, 0.7819], ["O", 0.3182, 0.9546, 0.0812], ["O", 0.9424, 0.0815, 0.7784], ["Mg", 0.4977, 0.0308, 0.1776], ["Mg", 0.6278, 0.2481, 0.3177], ["Mg", 0.1316, 0.9396, 0.9973], ["Mg", 0.391, 0.596, 0.1435], ["O", 0.32, 0.0871, 0.5263], ["Zn", 0.0073, 0.8107, 0.2909], ["O", 0.0525, 0.0859, 0.0241], ["Mg", 0.8691, 0.47, 0.713], ["Mg", 0.13, 0.0283, 0.433], ["O", 0.5672, 0.9699, 0.5799], ["Mg", 0.641, 0.5903, 0.6438], ["Mg", 0.7446, 0.7929, 0.797], ["Mg", 0.7506, 0.1383, 0.1206], ["O", 0.6979, 0.5314, 0.0735], ["Mg", 0.5079, 0.8048, 0.2917], ["O", 0.1904, 0.0779, 0.289], ["Mg", 0.1418, 0.6992, 0.1158], ["Mg", 0.0061, 0.9147, 0.741], ["Mg", 0.86, 0.3595, 0.2437], ["O", 0.066, 0.2004, 0.4701], ["Mg", 0.255, 0.3419, 0.0225], ["O", 0.6935, 0.8591, 0.3877], ["O", 0.6898, 0.1861, 0.7174], ["O", 0.3224, 0.7441, 0.2182], ["Mg", 0.7595, 0.6941, 0.3433], ["O", 0.1915, 0.9657, 0.8383], ["O", 0.4428, 0.0791, 0.7745], ["O", 0.9421, 0.2021, 0.2264], ["Mg", 0.9752, 0.4657, 0.9533], ["O", 0.1883, 0.1917, 0.72], ["Mg", 0.0061, 0.2565, 0.0747], ["Mg", 0.5082, 0.9085, 0.7402], ["Mg", 0.6311, 0.0272, 0.4283], ["Mg", 0.2584, 0.9237, 0.2364], ["O", 0.5685, 0.8494, 0.1358], ["O", 0.8176, 0.6379, 0.7355], ["Mg", 0.0044, 0.5965, 0.4002], ["Mg", 0.0026, 0.1347, 0.6285], ["O", 0.8316, 0.5255, 0.3088], ["Zn", 0.8878, 0.8021, 0.0386], ["O", 0.8189, 0.9767, 0.0886], ["Zn", 0.5218, 0.5887, 0.4047], ["O", 0.1967, 0.8646, 0.3991], ["Mg", 0.3631, 0.4632, 0.7053], ["Mg", 0.635, 0.8085, 0.5418], ["O", 0.8214, 0.8621, 0.6377], ["O", 0.7089, 0.7624, 0.9529], ["O", 0.1952, 0.6222, 0.4887], ["O", 0.9226, 0.4112, 0.1004], ["Mg", 0.7572, 0.9169, 0.2333], ["Mg", 0.8902, 0.5788, 0.149], ["Mg", 0.7549, 0.0229, 0.6818], ["Mg", 0.3795, 0.134, 0.3682], ["O", 0.3047, 0.411, 0.8526], ["O", 0.6921, 0.9679, 0.8322], ["O", 0.0777, 0.864, 0.1381], ["Mg", 0.9965, 0.3534, 0.5272], ["Mg", 0.1304, 0.8137, 0.5463], ["Zn", 0.1209, 0.352, 0.7702], ["O", 0.5643, 0.0787, 0.0285], ["Mg", 0.3824, 0.9189, 0.4889], ["O", 0.8176, 0.0832, 0.5263], ["Mg", 0.3921, 0.6908, 0.6059], ["O", 0.0669, 0.3101, 0.9241], ["O", 0.3205, 0.8542, 0.6349], ["Mg", 0.3929, 0.8113, 0.0375], ["Mg", 0.8837, 0.698, 0.5974], ["O", 0.4512, 0.1951, 0.2286], ["O", 0.566, 0.6389, 0.247], ["O", 0.5571, 0.4223, 0.3614], ["O", 0.4171, 0.4283, 0.1247], ["Mg", 0.6146, 0.4716, 0.198], ["O", 0.3042, 0.6291, 0.7382], ["Mg", 0.5082, 0.3618, 0.5155], ["O", 0.6876, 0.4168, 0.6158], ["Mg", 0.7353, 0.3746, 0.005], ["Mg", 0.7509, 0.2453, 0.5697], ["O", 0.5747, 0.7479, 0.6835], ["O", 0.0736, 0.7481, 0.696], ["Mg", 0.8799, 0.9177, 0.4857], ["Mg", 0.876, 0.026, 0.9332], ["Zn", 0.7605, 0.471, 0.4536], ["O", 0.1839, 0.3212, 0.1749], ["O", 0.9357, 0.3012, 0.668], ["O", 0.9429, 0.9746, 0.3354], ["O", 0.0582, 0.5277, 0.8048], ["O", 0.1848, 0.4117, 0.6043], ["O", 0.8109, 0.1893, 0.9706], ["O", 0.9468, 0.7523, 0.4512], ["O", 0.6927, 0.0823, 0.2778], ["Mg", 0.0083, 0.0315, 0.1789], ["Mg", 0.6298, 0.9113, 0.9839], ["O", 0.9812, 0.6367, 0.0093], ["Mg", 0.6327, 0.3437, 0.7659], ["Mg", 0.1356, 0.2368, 0.3043], ["Mg", 0.3687, 0.3424, 0.2541], ["O", 0.8255, 0.7501, 0.2004], ["Mg", 0.4989, 0.2457, 0.064], ["O", 0.0744, 0.6449, 0.2585]]}, "run_times": ["r²SCAN and HSE06 on the channel's crystal in our DFT code (8 atoms): 8 s on 16 vCPUs (Intel Xeon).", "melt, quench and vibrations of the glass with PET-MAD, 6 runs (134 atoms): 2,278 to 2,480 s each on 4 vCPUs (AMD EPYC).", "r²SCAN relaxation of the glass in our DFT code, 6 runs (134 atoms): 249 to 712 s each on 16 vCPUs (Intel Xeon).", "levels of the glass in our DFT code, once with HSE06 and twice with dielectric-dependent PBE0, 6 runs (134 atoms): 522 to 969 s each on 16 vCPUs (Intel Xeon).", "melt and quench of the insulator on the channel with PET-MAD, 10 runs (304 atoms): 1,265 to 2,279 s each on 16 vCPUs (AMD EPYC).", "r²SCAN relaxation of the stack in our DFT code, 10 runs (400 atoms): 191 to 521 s each on 16 vCPUs (Intel Xeon)."]}